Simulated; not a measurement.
{"formula": "CsHoSnCl6", "space_group": "P312", "property": "Bader charges", "method": {"name": "r²SCAN+rVV10, with Bader's analysis of the density", "program": "our DFT code", "known_error": "In our tests on ten compounds of lanthanides with 4f in the core, our DFT code's charge on the lanthanide was 0.03 to 0.08 e higher than VASP's, and no other element's differed by more."}, "notes": ["A Bader charge is not an oxidation state: in a salt it's usually smaller, and in an alloy it also counts how the atoms share the space.", "Our own script averages the atoms' charges, and gives any maximum of the density on a bond between two like atoms of a non-metal or metalloid to those atoms.", "The values leave out spin–orbit coupling.", "The remaining notes are on the crystal's structure and ground state.", "Ho is calculated as trivalent, with its 4f electrons held in the core, so their moment and levels are left out. Its PAW file is pslibrary's, regenerated with an added f projector that was set by agreement with VASP.", "The gap in r²SCAN+rVV10 is usually too narrow, but the 4f levels that are left out, above all Pr's and Tb's, can really lie inside a wide gap, and make the real one narrower still.", "With spin–orbit coupling a gap in r²SCAN+rVV10 is usually too narrow, so it needn't be nearer the real one than the gap without.", "The ground state's values with spin–orbit coupling are our DFT code's without it, plus the changes that VASP finds in r²SCAN, since our DFT code can't add it with our PAW files that hold 4f electrons in the core."], "caution": "The crystal's structure or ground state is in some doubt; see the notes after the results.", "values": {"mean_charges_e": {"Cs": 0.9, "Ho": 2.12, "Sn": 1.37, "Cl": -0.73}, "mean_basin_volumes_Å3": {"Cs": 39.8, "Ho": 14.7, "Sn": 22.4, "Cl": 35.8}}, "structure": {"cell": {"a": 7.204, "c": 7.212}, "sites": [["Cs", "1a", 0, 0, 0], ["Ho", "1d", "1/3", "2/3", 0.5], ["Sn", "1f", "2/3", "1/3", 0.5], ["Cl", "6l", 0.0214, 0.3891, 0.2879]], "relaxed_in": "r²SCAN+rVV10", "starting_structure": "a calculated one from the Alexandria database"}, "ground_state": {"method": "r²SCAN+rVV10", "program": "our DFT code", "energy_above_hull_meV_per_atom": 62, "magnetic_order_without_4f_moments": "none"}, "notes_on_the_results": {"notes": ["The basins leave out 10% of the cell, where the density is under 0.001 electrons per bohr³.", "The remaining notes are on the crystal's structure and ground state.", "The ground state's band edges weren't searched for again with spin–orbit coupling, so its gap with that may be too wide."]}, "run_times": {"this_property": ["Our DFT code, r²SCAN+rVV10 single point with Bader charges (9 atoms, 5×5×5 k-mesh): 23 s on 4 vCPUs (Intel Xeon)."]}}